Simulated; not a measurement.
{"formula": "CsC2N7O6", "space_group": "P-1", "property": "effective masses", "method": {"name": "r²SCAN without spin–orbit coupling or phonons, as the bare bands' conductivity masses, averaged over each edge's carriers at 300 K", "program": "The DFT code and BoltzTraP2 26.3.1"}, "notes": ["A carrier's mass is the harmonic mean over directions.", "The distance to the next band is the least at one k-point, among the states within 0.1 eV of the edge.", "A density-of-states mass gives the effective density of states at 300 K, and can lie under the conductivity mass where a band isn't parabolic.", "Values are capped at 50 mₑ. A heavier mass is only rough, and the interpolation's noise can make it far too light.", "Coordinates of k are in the reciprocal axes of the conventional cell.", "The remaining notes are on the crystal's structure and ground state.", "The gap in r²SCAN is typically 20 to 30% too narrow, by our tests."], "caution": "Some of these results are doubtful; see the notes after them.", "structure": {"cell": {"a": 6.04, "b": 7.849, "c": 10.231, "alpha": 83.8, "beta": 78.85, "gamma": 87.55}, "sites": [["Cs", "2i", 0.2356, 0.2025, 0.3323], ["C", "2i", 0.3365, 0.2812, 0.774], ["C", "2i", 0.4927, 0.7029, 0.3491], ["N", "2i", 0.1647, 0.1439, 0.7651], ["N", "2i", 0.2064, 0.4481, 0.8098], ["N", "2i", 0.2283, 0.6233, 0.5056], ["N", "2i", 0.2859, 0.7788, 0.5233], ["N", "2i", 0.3551, 0.5721, 0.3952], ["N", "2i", 0.4368, 0.2165, 0.9021], ["N", "2i", 0.4533, 0.833, 0.4252], ["O", "2i", -0.0026, 0.5522, 0.1724], ["O", "2i", 0.0633, 0.1729, 0.674], ["O", "2i", 0.1475, 0.021, 0.8487], ["O", "2i", 0.3249, 0.5648, 0.8194], ["O", "2i", 0.3347, 0.2611, 0.0073], ["O", "2i", 0.396, 0.874, 0.1164]], "relaxed_in": "r²SCAN", "starting_structure": "a measured one from the Crystallography Open Database"}, "values": {"electron_mass_mₑ": 20, "electron_masses_by_direction_mₑ": {"at 9° from a": 11, "at 7° from b": 17, "at 2° from the normal to the ab plane": "over 50"}, "electron_density_of_states_mass_mₑ": 11, "effective_density_of_conduction_states_at_300_K_per_cm3": 8.9e+20, "conduction_bottom_at": "Γ", "distance_to_the_next_conduction_band_eV": 0.01, "hole_mass_mₑ": 29, "hole_masses_by_direction_mₑ": {"at 5° from b": 15, "at 7° from a": 27, "normal to the ab plane": "over 50"}, "hole_density_of_states_mass_mₑ": 15, "effective_density_of_valence_states_at_300_K_per_cm3": 1.5e+21, "valence_top_at": "zone-boundary point k = (0.5, 0.5, 0.5)", "distance_to_the_next_valence_band_eV": 0.01}, "ground_state": {"method": "r²SCAN", "program": "dft", "energy_above_hull_meV_per_atom": 728, "magnetic_order": "none"}, "notes_on_the_results": {"notes": ["Electrons, whose edge lies at Γ: 11.4 mₑ at 9° from a, 16.9 at 7° from b and 290 at 2° from the normal to the ab plane, with a harmonic mean of 20.0. Their density-of-states mass, with all bands and valleys, is 10.8 mₑ. At the edge's own wavevector, the next band lies 0.22 eV higher. Among the states within 0.1 eV of the edge, that vertical distance falls to about 0.01 eV.", "Holes, whose edge lies at the zone-boundary point k = (0.5, 0.5, 0.5): 15.1 mₑ at 5° from b, 26.8 at 7° from a and 2300 normal to the ab plane, with a harmonic mean of 28.8. Their density-of-states mass, with all bands and valleys, is 15.1 mₑ. At the edge's own wavevector, the next band lies 0.16 eV lower. Among the states within 0.1 eV of the edge, that vertical distance falls to about 0.01 eV.", "HSE06 puts the conduction bottom at zone-boundary point k = (0, 0, 0.5), so the electrons' masses may differ from these.", "HSE06 puts the valence top at zone-boundary point k = (0, 0, 0.5), so the holes' masses may differ from these."], "on_the_method": {"known_error": "We have no test on bands as narrow as its electrons' and holes', whose masses depend strongly on the functional, and whose real carriers often hop as small polarons."}}, "run_times": {"this_property": ["r²SCAN single point with band energies, 6 runs (32 atoms, 24 k-points): from 9 s (bands at 1 k-point) to 47 s (bands at 320 k-points) on 16 vCPUs (AMD EPYC), summing to 2.5 min.", "BoltzTraP2, band interpolation and Boltzmann transport (32 atoms, 12 bands, 216 irreducible k-points): 7 s on 4 vCPUs (AMD EPYC).", "Together these used 40 vCPU-minutes."]}}